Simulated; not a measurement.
{"material": "amorphous Lu₅₀Ta₅₀ oxide", "nominal_atomic_percent": {"Lu": 16.67, "O": 66.67, "Ta": 16.67}, "how_its_cells_were_made": "The learned potential PET-MAD-S 1.6 cooled 6 melts of about 102 atoms (starting temperature 4200 to 4500 K) at 93 to 99 K/ps, with its pressure corrected to DFT's, to 45% of their starting temperature, and then to 300 K in a few ps. VASP, in r²SCAN+rVV10 without spin, then relaxed each glass's atoms and volume at 0 K. Springs kept the hot anions from pairing. So fast a quench leaves more disorder than a real glass has, and the composition may really crystallise or unmix.", "cell": "Number 2 of 6. One cell's values scatter about the glass's.", "atoms_in_the_cell": {"Lu": 17, "O": 68, "Ta": 17}, "structure": {"method": "A learned potential's quench, last relaxed in r²SCAN+rVV10 by our DFT code.", "cubic_cell_side_angstrom": 11.151, "positions_angstrom": {"Lu": [[10.1, 10.98, 2.88], [4.95, 10.63, 2.32], [11.07, 10.4, 9.52], [9.68, 9.27, 5.72], [3.03, 8.78, 9.27], [6.95, 7.13, 6.0], [7.16, 0.66, 4.57], [2.13, 4.52, 7.32], [3.56, 7.36, 5.98], [10.48, 5.2, 5.63], [7.73, 9.95, 0.41], [10.55, 3.73, 1.2], [1.42, 5.99, 2.95], [8.94, 2.39, 9.66], [3.31, 5.7, 11.03], [4.84, 4.11, 5.06], [1.84, 0.42, 1.17]], "O": [[7.09, 6.81, 8.22], [1.11, 2.3, 0.44], [5.3, 6.63, 4.58], [2.76, 1.5, 9.35], [2.87, 10.26, 2.7], [2.13, 7.38, 4.45], [1.1, 8.23, 2.41], [1.18, 2.65, 7.8], [5.45, 10.49, 4.46], [0.82, 6.15, 0.78], [9.2, 5.6, 1.43], [0.3, 10.06, 0.6], [3.42, 3.87, 0.94], [1.61, 1.37, 5.62], [9.27, 8.61, 1.79], [6.03, 1.48, 2.7], [5.28, 4.46, 2.95], [10.77, 1.31, 9.44], [6.76, 2.7, 5.2], [4.44, 7.18, 9.62], [3.43, 2.72, 3.72], [3.41, 6.31, 2.18], [7.89, 11.06, 2.3], [7.48, 5.22, 10.45], [10.62, 3.81, 10.12], [9.1, 11.07, 4.73], [0.78, 8.31, 9.69], [9.65, 1.77, 2.08], [5.65, 10.58, 0.18], [8.57, 3.3, 0.37], [7.99, 8.78, 6.98], [9.59, 3.24, 6.25], [5.4, 8.5, 2.29], [8.3, 5.44, 5.74], [5.27, 8.46, 6.71], [3.91, 1.18, 1.09], [7.96, 0.94, 11.01], [7.21, 8.13, 10.37], [0.2, 5.46, 7.62], [3.12, 9.54, 5.47], [10.82, 7.4, 6.09], [10.32, 9.14, 7.84], [7.84, 3.55, 2.64], [2.18, 7.38, 7.69], [2.81, 10.47, 10.67], [2.73, 7.92, 0.16], [3.94, 0.68, 6.68], [5.63, 6.02, 0.73], [1.58, 10.56, 7.99], [4.99, 4.77, 9.54], [9.72, 6.96, 8.99], [4.55, 10.3, 8.7], [0.87, 1.1, 3.04], [3.39, 5.32, 5.87], [7.22, 6.32, 2.62], [10.5, 6.24, 3.65], [6.65, 0.06, 6.6], [0.23, 9.81, 4.39], [0.84, 3.87, 2.81], [6.04, 4.67, 6.85], [3.94, 3.14, 7.28], [8.4, 7.93, 4.44], [2.14, 4.46, 9.58], [5.37, 1.84, 9.43], [6.15, 3.14, 0.76], [8.99, 9.84, 9.85], [1.12, 4.03, 5.31], [7.44, 3.04, 8.18]], "Ta": [[4.39, 0.33, 10.17], [1.06, 2.86, 9.78], [0.96, 8.04, 0.54], [7.83, 3.7, 6.37], [1.57, 2.55, 4.1], [2.26, 1.03, 7.43], [8.5, 8.33, 8.74], [9.01, 7.09, 2.82], [1.94, 9.23, 4.01], [5.19, 6.71, 2.63], [7.38, 4.8, 1.22], [4.62, 2.93, 1.9], [5.42, 3.42, 8.38], [5.07, 10.34, 6.34], [6.22, 6.53, 9.89], [7.77, 1.84, 1.58], [0.22, 7.33, 7.9]]}}, "density": {"method": "The volume that VASP's r²SCAN+rVV10 gave after the learned potential's quench.", "known_error": "It was 4% from the measured density (root mean square) in 45 oxide glasses and dense films.", "g_per_cm3": 8.55}, "thermal_conductivity": {"method": "Calculated by the harmonic theory of Allen and Feldman, in r²SCAN+rVV10 without spin, by our plane-wave PAW DFT code. That relaxed the cell's atoms again at its volume, to 0.003 eV/Å, and found its force constants by perturbation theory, at 500 eV and Γ. They were interpolated to 4×4×4 wavevectors, with the long-ranged forces of the Born charges. A mode's diffusivity sums its couplings to the others by the heat flux, and we gave that sum's delta function a Gaussian's standard deviation of 1 meV, which is four spacings of the lower half of the modes. The modes have Bose–Einstein statistics, and the structure is frozen at every temperature. Anharmonicity, the long free paths of sound waves, any electrons' heat and a film's interfaces are left out.", "known_error": "It usually reads low, and it failed its check on films. For about 55 bulk oxide glasses at room temperature, it gave a median 0.8 of the measured value, and 0.65 to 1.1 for eight in ten. About a quarter of those were measured as diffusivities, which we multiplied by our own heat capacities. For 19 oxide and nitride films the median was 0.8 too, but that range was 0.5 to 1.6, and it predicted the changes between one laboratory's films no better than assuming none. In–Zn and In–Ga–Zn oxides read 0.45 to 0.75, and no oxide of Hf or Zr could be checked. Other temperatures are nearly unchecked, and the cold values can be much lower still, as Si₃N₄'s was at 100 K.", "cautions": ["Some of these results are doubtful; see the notes after them."], "at_300_k_w_per_m_k": 0.666, "along_x_y_and_z_at_300_k_w_per_m_k": [0.692, 0.672, 0.632], "by_temperature_w_per_m_k": {"100 K": 0.361, "150 K": 0.47, "200 K": 0.555, "250 K": 0.618, "300 K": 0.666, "400 K": 0.726, "500 K": 0.761, "600 K": 0.782}, "notes_on_the_results": {"cautions": ["In this cell, some interpolated modes away from Γ are imaginary, and are left out."]}}, "dielectric_response": {"method": "Perturbation theory in r²SCAN+rVV10 by our DFT code, on a shifted 2×2×2 mesh, with the ions' part from the harmonic modes at Γ. One soft mode can dominate that part in a cell.", "known_error": "These weren't themselves checked against measurements. In 356 oxide cells both constants were a median 2% above those of a method in VASP, whose static constant erred by about 25% against measured oxides. That one was 1.6 to 1.8 times too high for five of nine films with much La or Zr, and only 0.4 to 0.6 of the four highest measured constants, those of Nb₂O₅, SrTa₂O₆, LaLuO₃ and a bismuth borate.", "electronic_dielectric_constant": 4.03, "static_dielectric_constant": 16.3, "mean_born_charges_e": {"Lu": 3.83, "O": -2.32, "Ta": 5.44}}, "run_times": ["r²SCAN+rVV10 relaxation, perturbation theory with a field and Allen–Feldman sums in our DFT code (102 atoms): 796 s on 16 vCPUs (AMD EPYC)."]}